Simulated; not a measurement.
{"formula": "La2MgCo", "space_group": "C2/m", "property": "surface energy and work function", "of": {"face": "(2 0 -1)", "termination": "La, with Mg at 0.87 Å beneath it as cut"}, "method": {"name": "r²SCAN on a slab", "program": "dft", "known_error": "In our r²SCAN tests, work functions were 0.2 eV too low on average and up to 0.7 (37 faces of 16 crystals), and five elements' mean surface energies within 21% of measurement; compounds' are untested."}, "notes": ["The surface stress is rough: in our test on one face of a metal, it went from 0.8 to 1.9 N/m with the mesh and the thickness.", "The cut breaks 5.9 La–La (3.81 Å) bonds per nm², for the two new faces together.", "The slab is bare and stoichiometric. A learned potential (PET-OMat) chose its cut and starting positions, from which r²SCAN relaxed it. A reconstruction may have been missed, and no other thickness was tried.", "The remaining notes are on the crystal's structure and ground state.", "r²SCAN puts the magnetic metals Cr, Fe and Co too low in energy beside many of their compounds, so one that has been made can seem unstable, most of all where that element is among its competing phases."], "caution": "The crystal's structure or ground state is in some doubt; see the notes after the results.", "structure": {"cell": {"a": 17.212, "b": 3.813, "c": 7.38, "beta": 113.1}, "sites": [["La", "4i", 0.137, 0, 0.1162], ["La", "4i", 0.1616, 0, 0.6527], ["Mg", "4i", 0.4892, 0, 0.2682], ["Co", "4i", 0.3144, 0, 0.0755]], "relaxed_in": "r²SCAN", "starting_structure": "a calculated one from the Alexandria database", "slab": {"atoms": 16, "thickness_A": 13.2, "surface_cell": {"a": 3.81, "b": 9.07, "gamma": 77.9}}}, "values": {"surface_energy_J_per_m2": 0.52, "work_function_eV": 2.81, "tensile_surface_stress_averaged_over_directions_N_per_m": -0.3, "outer_atoms_move_out_from_slab_middle_A": {"La": -0.16}}, "ground_state": {"method": "r²SCAN", "program": "dft", "energy_above_hull_meV_per_atom": 76, "magnetic_order": "none"}, "notes_on_the_results": {"notes": ["The remaining notes are on the crystal's structure and ground state.", "Started from a learned potential's guess instead, DFT relaxes the crystal into another form, with space group C2/m and 28.38 Å³ per atom, which is 24 meV per atom lower.", "Another structure of this formula, one from Alexandria in space group C2/m too, with much the same sites, lies 23 meV per atom below the crystal."]}, "run_times": {"this_property": ["The learned potential PET-OMat, first guess at the structure, which DFT may not use (8 atoms): 14 s on 4 vCPUs (AMD EPYC).", "The learned potential PET-OMat, screening and relaxations of candidate slabs, 3 runs (at most 112 atoms): from 19 s (1 face) to 3.5 min (15 faces) on 16 vCPUs, summing to 4.5 min.", "r²SCAN relaxation in a fixed cell, 5 runs (cell with vacuum): from 24 s (16 atoms, 40 k-points, 5 steps) to 2.1 min (32 atoms, 30 k-points, 6 steps) on 16 vCPUs (AMD EPYC), summing to 4.7 min.", "r²SCAN single point, 9 runs: from 29 s (16 atoms, 120 k-points, cell with vacuum) to 1.8 min (32 atoms, 60 k-points, cell with vacuum) on 16 vCPUs, summing to 7.9 min.", "Together these used 4.6 vCPU-hours.", "These runs were for 5 cuts of its faces together."]}}